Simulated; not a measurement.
{"film": "amorphous Si₂N₂O", "guest": "Re", "method": "Plane-wave PAW DFT in our DFT code, at Γ, in fixed periodic cells with one added atom of the guest. Many starts were proposed by a learned potential, and r²SCAN found every structure here, with a cutoff of 330 eV, coarse grids and a held total spin. Energies are single points at those structures, with a free spin and the program's search for lower electronic states, in r²SCAN, r²SCAN+rVV10 and PBEsol at 570 eV, and in HSE06 and DD-PBE0 at 510 eV. (The cutoffs are smooth, and the program's warnings quote their upper ends, 10% higher.) Another method may prefer another site, spin or path than r²SCAN's. DD-PBE0 is PBE0 with 1/ε∞ of exact exchange, here 0.3. A full shell with a wide gap was tested for a magnetic state only in r²SCAN. There is no spin–orbit coupling, and no thermal or zero-point term. A cell's highest filled and lowest empty Kohn–Sham levels are given where they lie at the guest, shifted for its images, which can put them outside the gap.", "cells": "The film is modelled by 6 periodic cells, with no surface, which were chosen from 32 for a low energy, a wide gap and few dangling bonds. First the learned potential PET-MAD-S 1.6 quenched 1 from the melt at a median rate of about 60 K/ps, with springs to keep hot anions from pairing; learned NEP potentials quenched 5 from the melt at a median rate of about 4 K/ps and a chosen density, with springs against gas molecules, and the learned PET-MAD-S 1.6 annealed those. r²SCAN, in an earlier build of our DFT code, then aged each by keeping whichever of over 100 local disturbances lowered it, and r²SCAN+rVV10 relaxed it to zero stress. This record uses 3 of them.", "check_against_measurements": "We found no measured energy of solution or charge level to check these against. Ten ions' bonds in silica, two silicate glasses and As₂Se₃ were a mean of 3.7% from those in X-ray absorption, and mostly too long, which missed our mark of 3%. The measured ions have compensating charges nearby, which these lack, and six are in a glass of another composition.", "known_errors": "Cells scatter by a median 0.14 eV, and in 10 trials another seed's first search moved the stablest energy by a mean of 0.15 eV (each about 6% of a typical one), and at worst by 0.65 eV. In cells four times as large, 9 energies at charge +1 moved by a mean of 0.02 eV (about 1%), 16 at +2 by 0.10 eV (2%), and 10 at higher charges by 0.25 eV (5%), and at worst by 0.53 eV. About a tenth of charged sites have a potential that is centred away from the guest, and can be further off. VASP's r²SCAN, at the same structures, differed from 21 energies of solution by a mean of 0.04 eV (1.5%). A search twice as hard found a site over 0.1 eV lower for 16 of 81 charges, and ended that much higher for 3. Real films have rarer and deeper sites, and other defects, than a few small cells do, and their density may differ.", "film_alone": {"atoms_in_a_cell": {"N": 44, "O": 22, "Si": 44}, "density_g_per_cm3": 2.84, "r²SCAN_permittivity_at_Γ_as_a_median_of_three_cells": {"static": 6.3, "optical": 3.3}, "gap_at_Γ_eV": {"r²SCAN": 3.74, "r²SCAN+rVV10": 3.68, "PBEsol": 3.19, "HSE06": 4.68, "DD-PBE0": 5.89}, "flaws_summed_over_these_cells": {"O with 3 bonds": 1, "Si with 5 bonds": 1, "N with 4 bonds": 1, "N with 2 bonds": 1}}, "definitions": "An energy of solution is that of moving one atom from its own crystal (hcp Re, relaxed in each semilocal method on a dense mesh), or from the vacuum, to the lowest site found in a cell. Any electrons go to or from the middle of that method's gap. A real contact sets another Fermi level, and each eV higher adds the charge × 1 eV, so a negative energy needn't mean that the metal dissolves. A charge is the whole cell's, and needn't be the guest's oxidation state. Its images are corrected by Kumagai and Oba's scheme. Charges from 0 to +3 were tried. A learned potential relaxed over 100 starts in a cell, in its voids and its bonds, and at each charge r²SCAN relaxed the lowest few and some others. In cell 1 r²SCAN also started from low sites found there for Sr. In cell 2 r²SCAN also started from low sites found there for Mo. The guest replaces no atom, so a slow reaction with the film could end lower. A charge has values only if r²SCAN leaves no loose electron, hole or spin in the film in at least half of the cells, though the film's own bonds may take up or give a pair of electrons. A level under 0 or over the gap lies in a band. Two of the film's atoms count as bonded up to 0.33 Å over their covalent radii's sum, unless both are Si, Ge, B or P and they share two or more N, O or C neighbours. A bond is listed as broken or made only if their distance also changes by over 0.5 Å, and a metal's contacts with metals, Si or Ge aren't listed.", "stablest_charge_at_mid-gap": {"r²SCAN": "0", "r²SCAN+rVV10": "0", "PBEsol": "0", "HSE06": "0", "DD-PBE0": "0"}, "its_mean_energy_of_solution_eV": {"from_its_crystal": {"r²SCAN": 3.68, "r²SCAN+rVV10": 3.61, "PBEsol": 3.89}, "from_the_free_atom": {"r²SCAN": -3.82, "r²SCAN+rVV10": -4.35, "PBEsol": -4.89, "HSE06": -3.06, "DD-PBE0": -2.93}}, "references'_moments_μB": {"the_free_atom": 5.0}, "mean_charge_levels_over_the_valence_edge_eV": {"r²SCAN": {"+3/+2": -0.37, "+2/+1": 0.26, "+1/0": 1.17}, "r²SCAN+rVV10": {"+3/+2": -0.39, "+2/+1": 0.31, "+1/0": 1.15}, "PBEsol": {"+3/+2": -0.43, "+2/+1": 0.4, "+1/0": 0.89}, "HSE06": {"+3/+2": 0.34, "+2/+1": 0.8, "+1/0": 1.9}, "DD-PBE0": {"+3/+2": 0.98, "+2/+1": 1.38, "+1/0": 2.57}}, "methods_agree_on": {"the_stablest_charge": true, "the_sign_from_its_crystal": true, "the_sign_from_the_free_atom": true}, "by_charge": {"0": {"mean_from_its_crystal_eV": {"r²SCAN": 3.68, "r²SCAN+rVV10": 3.61, "PBEsol": 3.89}, "mean_from_the_free_atom_eV": {"r²SCAN": -3.82, "r²SCAN+rVV10": -4.35, "PBEsol": -4.89, "HSE06": -3.06, "DD-PBE0": -2.93}, "r²SCAN_lowest_sites": {"cell 1": {"from_its_crystal_eV": 4.12, "film's_bonds_changed": {"broken": {"Si–N": 2}}, "neighbours_Å": "N 2.00, N 2.12, Si 2.35, Si 2.55, O 2.76, N 2.76", "guest's_Bader_charge_e": 0.39, "cell's_moment_μB": 3.0, "guest's_Hirshfeld_moment_μB": 2.34, "highest_filled_level": {"over_the_film's_valence_edge_eV": 1.06, "share_on_the_guest": 0.47}, "lowest_empty_level": {"over_the_film's_valence_edge_eV": 2.25, "share_on_the_guest": 0.67}, "atoms_within_3.6_Å_of_the_guest_xyz": "N 1.63 1.15 0.13; N -1.96 0.07 0.81; Si -1.22 1.48 -1.35; Si 1.48 -0.15 -2.07; O -0.17 0.36 2.73; N 1.30 -1.78 1.66; Si -1.67 -0.32 2.45; N 0.02 2.65 -1.42; Si 1.35 2.84 -0.32; O -1.67 0.57 -2.64; Si 1.16 -0.56 2.94; Si 2.96 0.64 1.09; O 2.13 -1.65 -1.90; Si -3.16 1.26 0.62; N -1.35 -1.99 2.50; N -2.58 2.35 -0.64; Si 0.02 -2.94 2.06"}, "cell 2": {"from_its_crystal_eV": 4.11, "film's_bonds_changed": {"broken": {"Si–N": 8, "Si–O": 1}, "made": {"Si–N": 5, "Si–O": 1}}, "neighbours_Å": "N 1.91, N 2.04, N 2.08, Si 2.36", "guest's_Bader_charge_e": 0.98, "cell's_moment_μB": 1.0, "guest's_Hirshfeld_moment_μB": 0.04, "highest_filled_level": {"over_the_film's_valence_edge_eV": 1.65, "share_on_the_guest": 0.56}, "lowest_empty_level": {"over_the_film's_valence_edge_eV": 3.04, "share_on_the_guest": 0.31}, "atoms_within_3.6_Å_of_the_guest_xyz": "N 0.34 -0.22 -1.87; N -2.04 -0.01 -0.05; N 1.53 1.02 0.96; Si -0.10 -2.30 0.55; Si 0.21 -1.94 -2.04; Si -2.33 -0.68 1.47; O -1.59 0.49 2.37; N -1.47 -2.21 1.63; Si 3.13 0.33 0.73; Si 0.87 0.99 -2.98; N 3.02 -1.30 0.19; N -1.06 -2.91 -1.22; Si -3.03 1.40 -0.43; N -1.91 2.55 -1.14; Si 1.55 2.69 1.43"}, "cell 3": {"from_its_crystal_eV": 2.83, "film's_bonds_changed": {"broken": {"Si–N": 4, "Si–O": 2}, "made": {"Si–N": 3, "Si–O": 1}}, "neighbours_Å": "N 1.88, N 2.00, O 2.27, Si 2.34, Si 2.36", "guest's_Bader_charge_e": 0.22, "cell's_moment_μB": 1.0, "guest's_Hirshfeld_moment_μB": 0.77, "highest_filled_level": {"over_the_film's_valence_edge_eV": 0.43, "share_on_the_guest": 0.57}, "lowest_empty_level": {"over_the_film's_valence_edge_eV": 1.96, "share_on_the_guest": 0.47}, "atoms_within_3.6_Å_of_the_guest_xyz": "N 1.79 0.53 -0.23; N -1.07 -1.66 0.29; O 0.74 -1.11 -1.84; Si -1.36 1.84 0.48; Si -0.10 0.46 2.31; Si 1.42 1.24 -1.83; N -1.76 0.88 1.88; Si -0.03 -2.38 1.45; N 0.44 -1.23 2.70; Si -1.68 -2.21 -1.19; Si 1.14 -2.54 -1.30; N 1.27 -2.86 0.38; Si 2.75 1.16 1.03; O 1.00 2.74 -1.32; N 0.32 1.00 -3.13; O -0.52 3.20 0.85; N -1.85 -1.19 -2.58; Si 0.94 3.42 0.14; O -2.66 2.39 -0.35"}}}, "+1": {"mean_from_its_crystal_eV": {"r²SCAN": 4.38, "r²SCAN+rVV10": 4.3, "PBEsol": 4.6}, "mean_from_the_free_atom_eV": {"r²SCAN": -3.12, "r²SCAN+rVV10": -3.66, "PBEsol": -4.19, "HSE06": -2.62, "DD-PBE0": -2.56}, "r²SCAN_lowest_sites": {"cell 1": {"from_its_crystal_eV": 5.25, "charge_correction_in_that_eV": 0.28, "film's_bonds_changed": {"broken": {"Si–N": 2}}, "neighbours_Å": "N 1.89, N 2.03, Si 2.36, Si 2.64, O 2.65, N 2.76", "guest's_Bader_charge_e": 0.63, "cell's_moment_μB": 2.0, "guest's_Hirshfeld_moment_μB": 1.69, "lowest_empty_level": {"over_the_film's_valence_edge_eV": 0.9, "share_on_the_guest": 0.48}, "atoms_within_3.6_Å_of_the_guest_xyz": "N 1.58 1.03 0.08; N -1.89 0.05 0.73; Si -1.21 1.45 -1.43; Si 1.49 -0.19 -2.17; O -0.14 0.31 2.63; N 1.31 -1.84 1.58; Si -1.65 -0.38 2.41; N 0.04 2.59 -1.52; O -1.65 0.45 -2.65; Si 1.37 2.82 -0.43; Si 1.18 -0.63 2.87; Si 2.99 0.56 1.05; O 2.11 -1.69 -1.91; Si -3.15 1.22 0.54; N -1.34 -2.04 2.41; N -2.56 2.30 -0.72"}, "cell 2": {"from_its_crystal_eV": 3.92, "charge_correction_in_that_eV": 0.28, "film's_bonds_changed": {"broken": {"Si–N": 1, "Si–O": 2}, "made": {"Si–Si": 1}}, "neighbours_Å": "O 1.97, O 1.99, N 2.00, N 2.70", "cell's_moment_μB": 4.0, "guest's_Hirshfeld_moment_μB": 3.27, "highest_filled_level": {"over_the_film's_valence_edge_eV": 0.31, "share_on_the_guest": 0.54}, "lowest_empty_level": {"over_the_film's_valence_edge_eV": 2.2, "share_on_the_guest": 0.75}, "atoms_within_3.6_Å_of_the_guest_xyz": "O -0.03 -0.77 1.81; O 0.16 0.47 -1.93; N 1.97 -0.31 -0.12; N -2.52 0.70 -0.64; O 0.72 -2.13 -2.08; Si 0.68 -0.70 -2.91; Si 2.72 0.41 -1.50; N -1.03 3.18 0.13; Si -0.32 -2.17 2.58; Si 3.08 -0.95 1.05; Si -3.41 -0.17 0.65; Si -2.52 2.41 -0.32; N -2.75 -0.70 2.14"}, "cell 3": {"from_its_crystal_eV": 3.96, "charge_correction_in_that_eV": 0.18, "film's_bonds_changed": {"broken": {"Si–N": 4, "Si–O": 2}, "made": {"Si–N": 3, "Si–O": 1}}, "neighbours_Å": "N 1.92, N 2.00, O 2.12, Si 2.32, N 2.33, Si 2.34", "guest's_Bader_charge_e": 0.41, "cell's_moment_μB": 0.0, "guest's_Hirshfeld_moment_μB": 0.07, "highest_filled_level": {"over_the_film's_valence_edge_eV": -0.46, "share_on_the_guest": 0.5}, "lowest_empty_level": {"over_the_film's_valence_edge_eV": 0.63, "share_on_the_guest": 0.48}, "atoms_within_3.6_Å_of_the_guest_xyz": "N 1.83 0.55 -0.23; N -0.96 -1.73 0.29; O 0.84 -1.06 -1.63; Si -1.24 1.94 0.33; N -1.41 0.81 1.67; Si 0.25 0.40 2.29; Si 1.64 1.19 -1.89; Si 0.12 -2.45 1.42; Si -1.48 -2.25 -1.25; N 0.66 -1.29 2.64; Si 1.33 -2.54 -1.27; O -0.29 3.17 0.71; N 1.45 -2.91 0.38; Si 2.94 1.14 0.95; N 0.49 0.94 -3.15; O 1.28 2.72 -1.42; N -1.64 -1.23 -2.65; O -2.56 2.46 -0.44"}}}, "+2": {"mean_from_its_crystal_eV": {"r²SCAN": 5.99, "r²SCAN+rVV10": 5.83, "PBEsol": 5.79}, "mean_from_the_free_atom_eV": {"r²SCAN": -1.51, "r²SCAN+rVV10": -2.13, "PBEsol": -3.0, "HSE06": -1.08, "DD-PBE0": -1.0}, "r²SCAN_lowest_sites": {"cell 1": {"from_its_crystal_eV": 6.39, "charge_correction_in_that_eV": 0.99, "film's_bonds_changed": {"broken": {"Si–N": 1, "Si–O": 1}, "made": {"Si–O": 2}}, "neighbours_Å": "N 2.17, N 2.18, N 2.18, N 2.29, O 2.30, Si 2.46", "guest's_Bader_charge_e": 0.96, "cell's_moment_μB": 1.0, "guest's_Hirshfeld_moment_μB": 0.83, "highest_filled_level": {"over_the_film's_valence_edge_eV": -0.05, "share_on_the_guest": 0.72}, "lowest_empty_level": {"over_the_film's_valence_edge_eV": 1.11, "share_on_the_guest": 0.69}, "atoms_within_3.6_Å_of_the_guest_xyz": "N -1.97 -0.17 -0.90; N 1.08 1.88 -0.21; N 0.00 -1.54 -1.54; N 1.50 0.32 1.70; O -0.98 -1.94 0.75; Si 0.41 1.39 -1.99; Si -1.16 -0.73 -2.47; O -0.92 0.83 2.61; Si 2.52 1.32 0.57; Si -2.32 -1.80 -0.26; Si 0.57 1.39 2.79; O 1.85 0.78 -2.50; Si -3.06 1.19 -0.44; N -0.70 0.72 -3.16; Si 1.30 -2.66 -1.49; Si 1.93 -1.20 2.52; N 2.68 -1.65 -1.37; Si -1.04 -2.31 2.39"}, "cell 2": {"from_its_crystal_eV": 5.69, "charge_correction_in_that_eV": 1.15, "film's_bonds_changed": {"broken": {"Si–N": 8, "Si–O": 1}, "made": {"Si–N": 5, "Si–O": 1}}, "neighbours_Å": "N 1.86, N 1.96, N 1.98, Si 2.62", "guest's_Bader_charge_e": 1.52, "cell's_moment_μB": 1.0, "guest's_Hirshfeld_moment_μB": 1.44, "highest_filled_level": {"over_the_film's_valence_edge_eV": -0.65, "share_on_the_guest": 0.06}, "lowest_empty_level": {"over_the_film's_valence_edge_eV": 0.3, "share_on_the_guest": 0.63}, "atoms_within_3.6_Å_of_the_guest_xyz": "N 0.33 -0.30 -1.80; N -1.96 0.00 -0.02; N 1.45 0.97 0.93; Si -0.17 -2.58 0.43; Si -2.34 -0.72 1.49; O -1.57 0.42 2.38; Si 0.18 -2.05 -2.17; N -1.45 -2.24 1.55; Si 3.13 0.28 0.71; Si 0.86 0.94 -2.97; N 2.93 -1.36 0.19; N -1.06 -2.94 -1.20; Si -3.04 1.38 -0.44; Si 1.51 2.66 1.44; N -1.96 2.53 -1.16"}, "cell 3": {"from_its_crystal_eV": 5.89, "charge_correction_in_that_eV": 0.87, "film's_bonds_changed": {"broken": {"Si–N": 5}, "made": {"Si–N": 4}}, "neighbours_Å": "N 1.96, N 1.98, N 1.99, O 2.24, Si 2.26", "guest's_Bader_charge_e": 0.88, "cell's_moment_μB": 1.0, "guest's_Hirshfeld_moment_μB": 0.69, "highest_filled_level": {"over_the_film's_valence_edge_eV": -0.8, "share_on_the_guest": 0.6}, "lowest_empty_level": {"over_the_film's_valence_edge_eV": 0.34, "share_on_the_guest": 0.57}, "atoms_within_3.6_Å_of_the_guest_xyz": "N -0.50 -1.89 -0.07; N -1.40 0.88 1.09; N 1.90 0.21 -0.56; O 0.12 2.12 -0.72; Si 0.84 0.00 2.10; Si -1.22 2.38 0.31; Si 1.95 0.15 -2.28; Si 0.47 -2.77 1.08; N 1.00 -1.72 2.36; Si -1.20 -2.49 -1.53; Si 3.04 0.81 0.56; O 1.73 -1.49 -2.39; Si 1.07 3.20 0.17; N 0.66 0.57 -3.33; N 2.46 2.44 0.86; N 0.77 1.29 3.27; N -1.36 -1.53 -2.95"}}}, "+3": {"mean_from_its_crystal_eV": {"r²SCAN": 8.22, "r²SCAN+rVV10": 8.06, "PBEsol": 7.81}, "mean_from_the_free_atom_eV": {"r²SCAN": 0.72, "r²SCAN+rVV10": 0.1, "PBEsol": -0.97, "HSE06": 0.92, "DD-PBE0": 0.96}, "r²SCAN_lowest_sites": {"cell 1": {"from_its_crystal_eV": 8.61, "charge_correction_in_that_eV": 2.28, "film's_bonds_changed": {"broken": {"Si–N": 1, "Si–O": 1}, "made": {"Si–O": 2}}, "neighbours_Å": "N 2.10, N 2.14, N 2.19, O 2.22, N 2.24, Si 2.62", "guest's_Bader_charge_e": 1.44, "cell's_moment_μB": 2.0, "guest's_Hirshfeld_moment_μB": 1.62, "lowest_empty_level": {"over_the_film's_valence_edge_eV": -0.23, "share_on_the_guest": 0.7}, "atoms_within_3.6_Å_of_the_guest_xyz": "N -0.01 -1.41 -1.55; N -1.96 -0.04 -0.86; N 1.00 1.92 -0.29; O -1.03 -1.83 0.74; N 1.44 0.42 1.67; Si 0.42 1.57 -2.05; Si -1.20 -0.60 -2.47; Si 2.47 1.44 0.53; O -0.97 0.94 2.61; Si -2.41 -1.67 -0.23; Si 0.52 1.50 2.77; Si 1.28 -2.56 -1.51; O 1.82 0.91 -2.54; N 2.60 -1.48 -1.34; N -0.73 0.86 -3.13; Si 1.89 -1.08 2.54; Si -3.11 1.31 -0.44; Si -1.08 -2.20 2.40"}, "cell 2": {"from_its_crystal_eV": 7.63, "charge_correction_in_that_eV": 2.35, "film's_bonds_changed": {"broken": {"Si–N": 3}}, "neighbours_Å": "N 1.68, N 2.01, N 2.09, O 2.24, Si 2.37", "guest's_Bader_charge_e": 1.18, "cell's_moment_μB": 0, "highest_filled_level": {"over_the_film's_valence_edge_eV": -1.74, "share_on_the_guest": 0.39}, "lowest_empty_level": {"over_the_film's_valence_edge_eV": -0.0, "share_on_the_guest": 0.46}, "atoms_within_3.6_Å_of_the_guest_xyz": "N 1.50 -0.74 -0.17; N 0.35 1.98 -0.02; N -1.42 -1.43 0.55; O -0.83 -0.45 -2.03; Si -0.48 -1.04 2.07; Si 0.04 1.90 1.62; Si 2.99 0.06 0.29; Si -1.28 1.12 -2.51; N -1.75 1.94 1.67; N -2.24 1.80 -1.25; N 0.28 1.90 -2.69; Si 0.70 2.91 -1.40; N 2.79 0.48 1.89; Si -1.72 -3.04 -0.19; Si -3.24 -1.24 0.41; N 0.53 -2.31 2.60; O 3.24 1.17 -0.83; N -1.64 -0.40 3.13; Si -0.11 -1.42 -3.28"}, "cell 3": {"from_its_crystal_eV": 8.43, "charge_correction_in_that_eV": 2.11, "film's_bonds_changed": {"broken": {"Si–N": 5}, "made": {"Si–N": 4}}, "neighbours_Å": "N 1.92, N 1.96, N 1.98, O 2.16, Si 2.35", "guest's_Bader_charge_e": 1.28, "cell's_moment_μB": 2.0, "guest's_Hirshfeld_moment_μB": 1.4, "highest_filled_level": {"over_the_film's_valence_edge_eV": -2.36, "share_on_the_guest": 0.41}, "lowest_empty_level": {"over_the_film's_valence_edge_eV": -1.09, "share_on_the_guest": 0.6}, "atoms_within_3.6_Å_of_the_guest_xyz": "N -0.51 -1.85 -0.08; N 1.88 0.21 -0.51; N -1.39 0.84 1.13; O 0.10 2.06 -0.65; Si 0.89 0.04 2.18; Si -1.26 2.37 0.36; Si 1.94 0.15 -2.27; Si 0.46 -2.77 1.09; N 0.96 -1.69 2.34; Si -1.24 -2.50 -1.54; Si 3.06 0.83 0.60; O 1.74 -1.49 -2.34; Si 1.06 3.21 0.20; N 0.64 0.56 -3.29; N 2.44 2.44 0.90; N -1.39 -1.53 -2.94"}}}}, "doubts": ["Some of these results are doubtful; see the notes after them."], "notes_on_the_results": {"doubts": ["No lower charge than the stablest was tried.", "At charge 0 in cell 2, the guest binds to or undoes a flaw of the cell's own (O with 3 bonds), which may hold some of the charge, and may be rarer in a real film.", "At charge 0 in cell 3, the guest binds to or undoes a flaw of the cell's own (N with 2 bonds), which may hold some of the charge, and may be rarer in a real film.", "At charge 0, the cells' sites rank quite differently in PBEsol and DD-PBE0 than in r²SCAN, so the mean there is probably too high, and its levels unsure.", "At charge +1 in cell 2, the guest binds to or undoes a flaw of the cell's own (Si with 5 bonds), which may hold some of the charge, and may be rarer in a real film.", "At charge +1 in cell 3, the guest binds to or undoes a flaw of the cell's own (N with 2 bonds), which may hold some of the charge, and may be rarer in a real film.", "At charge +1, the cells' sites rank quite differently in PBEsol than in r²SCAN, so the mean there is probably too high, and its levels unsure.", "At charge +2 in cell 2, the guest binds to or undoes a flaw of the cell's own (O with 3 bonds), which may hold some of the charge, and may be rarer in a real film.", "At charge +2 in cell 3, the guest binds to or undoes a flaw of the cell's own (N with 2 bonds), which may hold some of the charge, and may be rarer in a real film.", "At charge +2, the cells' sites rank quite differently in PBEsol, HSE06 and DD-PBE0 than in r²SCAN, so the mean there is probably too high, and its levels unsure.", "At charge +3 in cell 2, the guest binds to or undoes a flaw of the cell's own (Si with 5 bonds), which may hold some of the charge, and may be rarer in a real film.", "At charge +3 in cell 3, the guest binds to or undoes a flaw of the cell's own (N with 2 bonds), which may hold some of the charge, and may be rarer in a real film."]}, "run_times": ["the guest's starting places, by geometry alone, 3 runs: 12 to 13 s each on 4 vCPUs (AMD EPYC 9755).", "relaxations with a learned potential, and not DFT, 24 runs (111 atoms): 4 to 24 s each on one shared H100.", "relaxations at each charge, in r²SCAN at the searches' cutoff, in our DFT code, 3 runs (111 atoms): 215 to 261 s each on one H100.", "relaxations at each charge, in r²SCAN at the searches' cutoff, in our DFT code, 9 runs (111 atoms): 201 to 1,554 s each on 4 vCPUs (AMD EPYC 9755).", "single points in r²SCAN, then r²SCAN+rVV10, then PBEsol, with the search for lower states, in our DFT code, 15 runs (110 to 111 atoms): 54 to 458 s each on 8 vCPUs (AMD EPYC, AMD EPYC 9755).", "single points in HSE06, then DD-PBE0, with the search for lower states, in our DFT code, 3 runs (110 atoms): 12 to 15 s each on one H200.", "relaxations of the film with the guest taken out, in r²SCAN at the searches' cutoff, in our DFT code, 3 runs (110 atoms): 316 to 803 s each on 4 vCPUs (AMD EPYC 9755).", "single points in r²SCAN, with the search for lower states, in our DFT code, 3 runs (110 atoms): 80 to 180 s each on 8 vCPUs (AMD EPYC 9755).", "single points in HSE06, then DD-PBE0, with the search for lower states, in our DFT code, 12 runs (111 atoms): 25 to 47 s each on one H100.", "the free atom in r²SCAN, in our DFT code (1 atoms): 25 s on 8 vCPUs (AMD EPYC).", "the free atom in r²SCAN+rVV10, in our DFT code (1 atoms): 38 s on 8 vCPUs (AMD EPYC).", "the free atom in PBEsol, in our DFT code (1 atoms): 18 s on 8 vCPUs (AMD EPYC).", "the free atom in HSE06, in our DFT code (1 atoms): 29 s on 8 vCPUs (AMD EPYC).", "the free atom in DD-PBE0, in our DFT code (1 atoms): 32 s on 8 vCPUs (AMD EPYC 9755).", "the guest's own crystal, relaxed in r²SCAN, in our DFT code (2 atoms): 18 s on 8 vCPUs (AMD EPYC).", "the guest's own crystal, relaxed in r²SCAN+rVV10, in our DFT code (2 atoms): 19 s on 8 vCPUs (AMD EPYC).", "the guest's own crystal, relaxed in PBEsol, in our DFT code (2 atoms): 13 s on 8 vCPUs (AMD EPYC)."]}